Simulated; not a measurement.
{"formula": "ScZrMnNi3", "space_group": "R3m", "property": "optical response and colour of a metal", "method": {"name": "r²SCAN", "program": "dft", "known_error": "In our tests on 21 metals, its reflectance near 633 nm missed the measured one by 4 percentage points in the median, but by 19 to 28 in copper, TiN and AuAl₂, and in an earlier test by 38 in VN."}, "notes": ["The spectrum is that of independent particles, without local fields or spin–orbit coupling. The free electrons' damping isn't calculated, but taken as 0.1 eV. The transitions between bands are smeared by 0.1 eV, and their lifetimes, which would smooth peaks and dips, are left out.", "A reflectance is a flat surface's at normal incidence, and the colour is that of its mirror reflection in daylight. They and ε are means over polarisations. The film is free-standing and has that mean ε, and the sunlight is AM1.5G. The sphere is far smaller than the wavelength, and a value for a range is a mean over photon energy.", "These are the figures of the magnetic order that is given, and can change much with that order. The plasma energy and colour can be far off if the moments are false.", "The lowest plasmon is taken as the first energy at which ε₁ rises through zero with an ε₂ under 2, or under 5 if that zero is sharp. The strongest peak of energy loss can lie far higher. Over 8 eV ε₁ often grazes zero, so the plasmon can be many eV wide, and another zero could have counted. Its energy hasn't been tested against measurement.", "The remaining notes are on the crystal's structure and ground state.", "r²SCAN can give a metal moments that are too large, or that the real one lacks, and can choose the wrong order."], "structure": {"cell": {"a": 4.979, "c": 11.944}, "sites": [["Sc", "3a", 0, 0, 0], ["Zr", "3a", 0, 0, 0.251], ["Mn", "3a", 0, 0, 0.6263], ["Ni", "9b", 0.1669, 0.8331, 0.4591]], "relaxed_in": "r²SCAN", "starting_structure": "a calculated one from the Materials Project"}, "values": {"unscreened_plasma_energy_of_free_electrons_eV": 3.59, "least_unscreened_plasma_energy_over_polarisations_eV": 3.4, "polarisation_of_plasmon_and_onset": "none, as they are those of the mean ε", "lowest_plasmon_eV": 14.97, "interband_onset_eV": null, "reflectance_percent": {"450 nm": 54, "550 nm": 58, "633 nm": 58, "650 nm": 59}, "permittivity_at_633_nm": {"ε1": -3.1, "ε2": 22}, "interband_ε2": {"0.5 eV": 54, "0.75 eV": 61, "1 eV": 44, "1.25 eV": 36, "1.5 eV": 38, "2 eV": 22, "3 eV": 17, "5 eV": 8.0}, "plasmonic_quality_−ε1/ε2_at_633_nm": 0.14, "colour_CIELAB": {"L*": 80, "a*": -1, "b*": 3, "C*": 3}, "sunlight_absorbed_by_an_opaque_piece_percent": 39, "daylight_through_a_10_nm_film_percent": 20, "width_of_hyperbolic_range_eV": 0.0, "absorption_of_a_small_sphere_in_water_um2_per_um3": {"400 to 700 nm": 14, "700 to 1350 nm": 3.9}, "mean_interband_ε2_from_800_to_2500_nm": 46}, "ground_state": {"method": "r²SCAN", "program": "dft", "energy_above_hull_meV_per_atom": 17, "magnetic_order": "ferromagnetic"}, "notes_on_the_results": {"notes": ["The free electrons' plasma energy is 3.59 eV (3.7 across c and 3.4 along c). The mean ε₁ first rises through zero at 0.55 eV, but with an ε₂ of 61 that is too damped to count as a plasmon. The lowest zero that is sharp, or has little loss, is the plasmon at 14.97 eV.", "The mean ε₂ of the transitions between bands is already over 1 at 0.3 eV, the lowest energy that is looked at, so no onset is given. A clear window, in which it stays under 1 just above the plasmon, is looked for only where the plasmon lies under 5 eV.", "At 633 nm, by axis, ε is −5.3 + 22i across c and 1.3 + 24i along c. Depending on the polarisation, it reflects 60% across c and 55% along c, a contrast of 5 points.", "The absorption of a small sphere of it in water has no strong, clear peak between 0.5 and 5 eV, but rises to 65 μm² per μm³ by 5 eV. The sphere's plasmon needs ε₁ near −3.5 and a small ε₂.", "From 1.88 eV to 2.22 eV, ε₁ is negative for one polarisation and positive for another, and that is the widest of several such stretches. But to count as hyperbolic it has to be larger in size than ε₂ in both, and no such range is 0.05 eV wide. Within that stretch it comes nearest at 2.04 eV, where ε is −4.1 + 21i across c and 1.8 + 24i along c."]}, "run_times": {"this_property": ["r²SCAN single point with independent-particle optics (6 atoms, 10×10×10 k-mesh, 107 bands, k·p interpolation between the k-points, spin-polarised): 2.7 min on 4 vCPUs (AMD EPYC)."]}}